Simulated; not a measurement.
{"film": "amorphous Sc₂O₃", "guest": "Ru", "charge": "0", "method": "Plane-wave PAW DFT in our DFT code, at Γ, in fixed periodic cells with one added atom of the guest. Many starts were proposed by a learned potential, and r²SCAN found every structure here, with a cutoff of 330 eV, coarse grids and a held total spin. Energies are single points at those structures, with a free spin and the program's search for lower electronic states, in r²SCAN, r²SCAN+rVV10 and PBEsol at 570 eV, and in HSE06 and DD-PBE0 at 510 eV. (The cutoffs are smooth, and the program's warnings quote their upper ends, 10% higher.) Another method may prefer another site, spin or path than r²SCAN's. DD-PBE0 is PBE0 with 1/ε∞ of exact exchange, here 0.23. A full shell with a wide gap was tested for a magnetic state only in r²SCAN. There is no spin–orbit coupling, and no thermal or zero-point term. A cell's highest filled and lowest empty Kohn–Sham levels are given where they lie at the guest, shifted for its images, which can put them outside the gap.", "cells": "The film is modelled by 6 periodic cells, with no surface, which were chosen from 11 for a low energy and a wide gap. First the learned potential PET-MAD-S 1.6 quenched them from the melt at a median rate of about 300 K/ps, with springs to keep hot anions from pairing. r²SCAN, in an earlier build of our DFT code, then aged each by keeping whichever of over 100 local disturbances lowered it, and r²SCAN+rVV10 relaxed it to zero stress. This record uses 2 of them.", "check_against_measurements": "This film and charge haven't been checked. In the method's main check, which it missed, singly charged ions' barriers in SiO₂ and As₂Se₃ were about a quarter too low. Six looser comparisons were from 56% too low to 31% too high, and four disputed or doubtful measurements were missed by factors of 2 to 9.", "known_errors": "Cells' barriers scatter by a median 21% of their mean. A missed chain leaves a barrier too high, and a missed site too low. Searched twice as hard from another seed, 11 barriers under 2.8 eV moved by a mean of 7% (37% at worst). Higher ones are usually too high: 11 moved by a mean of 12% (39% at worst), mostly downwards. The RPA, at r²SCAN's structures, differed from 113 full shells' barriers by a mean of 4%, and VASP's r²SCAN from 14 barriers by 1%. In cells four times as large, 9 barriers at charge +1 moved by a mean of 1.4%, and 3 other saddles weren't found again. Real films have rarer and deeper traps, and other defects, than a few small cells do.", "film_alone": {"atoms_in_a_cell": {"O": 63, "Sc": 42}, "density_g_per_cm3": 3.88, "r²SCAN_permittivity_at_Γ_as_a_median_of_three_cells": {"static": 20.17, "optical": 4.29}, "gap_at_Γ_eV": {"r²SCAN": 4.35, "r²SCAN+rVV10": 4.34, "PBEsol": 3.83, "HSE06": 5.58, "DD-PBE0": 6.14}}, "definitions": "A cell's barrier is the highest top on the lowest chain of hops found that takes the guest from its lowest site to a site at least 10 Å away, and counts from the lowest site. The search, in r²SCAN, pulled the guest from the low sites in many directions, ran elastic bands between some of them, converged the saddles that mattered, and relaxed to both sides of each. The other methods were run only at the first site and r²SCAN's one or two highest tops, so they can miss their own highest. It's that atom's own barrier, with no field and no other defect. The charge is the whole cell's, and the barrier has no correction for its images. The film's strain energy is that of its atoms as they stand, with the guest taken away, over the untouched film. Its lasting change compares the last site with the first, each emptied and relaxed. Two of the film's atoms count as bonded up to 0.33 Å over their covalent radii's sum, unless both are Si, Ge, B or P and they share two or more N, O or C neighbours. A bond is listed as broken or made only if their distance also changes by over 0.5 Å, and a metal's contacts with metals, Si or Ge aren't listed.", "this_charge's_mean_energy_over_the_stablest_at_mid-gap_eV": {"r²SCAN": 1.0, "HSE06": 1.35}, "mean_barrier_eV": {"r²SCAN": 2.3, "r²SCAN+rVV10": 2.31, "PBEsol": 2.26, "HSE06": 2.35, "DD-PBE0": 2.35}, "methods_spread_percent_of_r²SCAN's": 4, "methods_agree_on_the_cells'_order": false, "rates": {"about": "log₁₀ of the rate a second of such a move, from each method's mean barrier, with an assumed prefactor of 10¹³ a second, no field, and the film and the charge unchanged. An error of 0.2 eV is 1.5 powers of ten at 400 °C.", "100 °C": {"r²SCAN": -18.1, "r²SCAN+rVV10": -18.2, "PBEsol": -17.5, "HSE06": -18.7, "DD-PBE0": -18.7, "r²SCAN's_slowest_and_fastest_cells": [-19.0, -17.1]}, "400 °C": {"r²SCAN": -4.2, "r²SCAN+rVV10": -4.3, "PBEsol": -3.9, "HSE06": -4.6, "DD-PBE0": -4.6, "r²SCAN's_slowest_and_fastest_cells": [-4.8, -3.7]}}, "by_cell": {"cell 1": {"search": "13 paths that a learned potential proposed, 296 pulls and 30 bands met 155 sites and 50 converged saddles, in 13,409 force calls, of which the last 4,319 gained little or nothing.", "barrier_eV": {"r²SCAN": 2.37, "r²SCAN+rVV10": 2.4, "PBEsol": 2.3, "HSE06": 2.33, "DD-PBE0": 2.34}, "r²SCAN": {"lowest_site": {"film's_bonds_changed": "none", "neighbours_Å": "O 2.09, O 2.10, O 2.10, O 2.13, O 2.44, Sc 2.60, Sc 2.74, Sc 2.75", "guest's_Bader_charge_e": 0.32, "cell's_moment_μB": 0, "highest_filled_level": {"over_the_film's_valence_edge_eV": 2.44, "share_on_the_guest": 0.55}, "film's_strain_energy_eV": 0.99, "atoms_within_3.6_Å_of_the_guest_xyz": "O -1.27 -0.87 -1.42; O 1.42 0.72 1.36; O -0.47 1.59 -1.30; O 1.05 -1.74 0.65; O -1.21 -0.15 2.12; Sc 1.10 2.35 -0.14; Sc 2.62 -0.67 -0.42; Sc 0.00 -2.56 -0.97; Sc 0.69 0.32 -2.64; Sc 0.75 -1.03 2.57; Sc -2.45 0.88 -1.32; O 1.51 -1.58 -2.13; Sc -1.19 1.83 2.20; O 2.45 1.29 -1.54; O -2.78 1.78 0.50"}, "highest_top": {"distance_from_the_lowest_site_Å": 3.4, "film's_bonds_changed_since_then": {"broken": {"Sc–O": 3}, "made": {"Sc–O": 1}}, "neighbours_Å": "O 1.93, O 2.10, O 2.17, Sc 2.49, O 2.66, Sc 2.71", "guest's_Bader_charge_e": 0.27, "cell's_moment_μB": 0.0, "guest's_Hirshfeld_moment_μB": 0.13, "highest_filled_level": {"over_the_film's_valence_edge_eV": 2.25, "share_on_the_guest": 0.52}, "lowest_empty_level": {"over_the_film's_valence_edge_eV": 3.42, "share_on_the_guest": 0.48}, "film's_strain_energy_eV": 1.96, "atoms_within_3.6_Å_of_the_guest_xyz": "O -1.61 -1.06 -0.07; O 0.05 1.62 -1.34; O 1.81 0.64 1.00; Sc -1.79 0.98 1.42; O 1.45 -1.50 -1.64; Sc -0.61 -2.12 -1.57; Sc 1.07 -1.07 2.25; Sc 1.16 2.52 0.18; O -0.88 -0.26 2.63; Sc 2.83 -0.61 -0.39; Sc 1.01 0.33 -2.77; O -0.40 2.50 1.56; O -0.76 -0.73 -3.08; O 2.67 0.89 -1.77; O 0.53 -2.94 1.86; O -3.41 0.90 0.00"}, "hops": [{"top_eV": 2.37, "neighbours_at_the_top_Å": "O 1.93, O 2.10, O 2.17, Sc 2.49, O 2.66, Sc 2.71", "next_site_eV": 0.15, "neighbours_there_Å": "O 2.07, O 2.09, O 2.19, O 2.21, Sc 2.52, O 2.69", "guest_moves_Å": 5.2, "film's_largest_move_Å": 0.7, "lesser_sites_passed": 5}, {"top_eV": 2.26, "neighbours_at_the_top_Å": "O 2.08, O 2.11, O 2.13, Sc 2.30, O 2.32, Sc 2.42", "next_site_eV": 0.51, "neighbours_there_Å": "O 2.08, O 2.19, O 2.21, O 2.27, Sc 2.40, O 2.56, Sc 2.72", "guest_moves_Å": 3.5, "film's_largest_move_Å": 0.8, "lesser_sites_passed": 5}, {"top_eV": 1.49, "neighbours_at_the_top_Å": "O 2.04, O 2.12, O 2.13, O 2.36, Sc 2.63, Sc 2.63, Sc 2.63", "next_site_eV": 0.4, "neighbours_there_Å": "O 2.05, O 2.12, O 2.18, O 2.21, Sc 2.44, O 2.58, Sc 2.62", "guest_moves_Å": 2.5, "film's_largest_move_Å": 0.8, "lesser_sites_passed": 3}, {"top_eV": 2.32, "neighbours_at_the_top_Å": "O 2.10, O 2.15, O 2.19, O 2.31, Sc 2.50, Sc 2.67, Sc 2.74, Sc 2.79", "next_site_eV": 0.65, "neighbours_there_Å": "O 2.09, O 2.12, O 2.14, O 2.15, Sc 2.51", "guest_moves_Å": 2.7, "film's_largest_move_Å": 0.7, "lesser_sites_passed": 1}, {"top_eV": 2.07, "neighbours_at_the_top_Å": "O 2.02, O 2.10, O 2.27, Sc 2.33, O 2.53, Sc 2.66, Sc 2.98", "next_site_eV": 0.92, "neighbours_there_Å": "O 2.02, O 2.04, O 2.11, O 2.40, O 2.49, Sc 2.56, Sc 2.59, Sc 2.68", "guest_moves_Å": 2.9, "film's_largest_move_Å": 1.3, "lesser_sites_passed": 3}, {"top_eV": 2.13, "neighbours_at_the_top_Å": "O 2.03, O 2.05, O 2.08, Sc 2.48, Sc 2.66", "next_site_eV": 0.83, "neighbours_there_Å": "O 2.05, O 2.11, O 2.14, O 2.26, Sc 2.60, Sc 2.62, Sc 2.73", "guest_moves_Å": 2.2, "film's_largest_move_Å": 1.2, "lesser_sites_passed": 2}], "film's_bonds_changed_at_the_end": {"broken": {"Sc–O": 3}, "made": {"Sc–O": 3}}, "lasting_change_in_the_film_eV": 0.0}}, "cell 2": {"search": "9 paths that a learned potential proposed, 428 pulls and 19 bands met 152 sites and 64 converged saddles, in 14,131 force calls, of which the last 4,062 gained little or nothing.", "barrier_eV": {"r²SCAN": 2.23, "r²SCAN+rVV10": 2.22, "PBEsol": 2.23, "HSE06": 2.38, "DD-PBE0": 2.36}, "r²SCAN": {"lowest_site": {"film's_bonds_changed": {"broken": {"Sc–O": 3}, "made": {"Sc–O": 2}}, "neighbours_Å": "O 2.07, O 2.12, O 2.18, O 2.21, Sc 2.48, Sc 2.64, O 2.67", "guest's_Bader_charge_e": 0.22, "cell's_moment_μB": 0, "highest_filled_level": {"over_the_film's_valence_edge_eV": 2.29, "share_on_the_guest": 0.69}, "film's_strain_energy_eV": 1.66, "atoms_within_3.6_Å_of_the_guest_xyz": "O 0.23 0.12 -2.06; O -0.25 -0.31 2.08; O 2.08 -0.01 0.64; O -2.12 -0.27 -0.59; Sc -1.70 -1.47 1.05; Sc 1.15 1.29 2.00; O 0.06 2.54 0.81; Sc -0.58 -1.81 -1.90; Sc 2.11 -1.94 0.24; Sc -1.61 1.14 -2.14; O 0.90 -2.99 -1.13; Sc 1.43 1.63 -2.74; O -2.53 2.35 -0.76"}, "highest_top": {"distance_from_the_lowest_site_Å": 10.0, "film's_bonds_changed_since_then": {"broken": {"Sc–O": 3}, "made": {"Sc–O": 4}}, "neighbours_Å": "O 2.07, O 2.08, O 2.16, Sc 2.42, O 2.48, Sc 2.50, O 2.59, Sc 2.61", "guest's_Bader_charge_e": 0.28, "cell's_moment_μB": 0, "highest_filled_level": {"over_the_film's_valence_edge_eV": 2.52, "share_on_the_guest": 0.62}, "lowest_empty_level": {"over_the_film's_valence_edge_eV": 3.91, "share_on_the_guest": 0.43}, "film's_strain_energy_eV": 1.45, "atoms_within_3.6_Å_of_the_guest_xyz": "O -1.68 -0.19 -1.21; O 1.35 -0.59 -1.46; O -1.30 0.99 1.41; Sc -0.13 1.06 -2.17; O 0.69 -1.52 1.84; Sc 0.54 0.38 2.41; O 1.31 1.99 1.03; Sc 1.52 -2.13 0.05; O -1.06 2.47 -1.01; Sc -1.49 -2.13 -1.34; Sc -2.90 1.02 -0.09; Sc -0.59 2.96 0.92; O 1.76 2.01 -1.92; O -0.07 -3.28 -0.33; Sc 3.07 0.68 -1.15"}, "hops": [{"top_eV": 1.51, "neighbours_at_the_top_Å": "O 2.04, O 2.06, O 2.23, O 2.25, Sc 2.55, Sc 2.59, O 2.72, Sc 2.95", "next_site_eV": 0.21, "neighbours_there_Å": "O 2.04, O 2.08, O 2.15, O 2.18, Sc 2.47, Sc 2.54", "guest_moves_Å": 2.7, "film's_largest_move_Å": 0.8, "lesser_sites_passed": 2}, {"top_eV": 1.84, "top_is": "the highest point of a pull or a band, as no saddle converged", "neighbours_at_the_top_Å": "O 2.07, O 2.08, O 2.33, Sc 2.46, Sc 2.53, O 2.68", "next_site_eV": 0.39, "neighbours_there_Å": "O 2.08, O 2.12, O 2.19, O 2.20, Sc 2.40, Sc 2.46, Sc 2.64", "guest_moves_Å": 2.1, "film's_largest_move_Å": 0.5, "lesser_sites_passed": 1}, {"top_eV": 1.66, "neighbours_at_the_top_Å": "O 2.07, O 2.10, O 2.40, Sc 2.45, O 2.50, Sc 2.61, Sc 2.67", "next_site_eV": 0.13, "neighbours_there_Å": "O 2.02, O 2.08, O 2.12, O 2.13, Sc 2.44, Sc 2.58", "guest_moves_Å": 2.6, "film's_largest_move_Å": 0.5, "lesser_sites_passed": 3}, {"top_eV": 2.12, "neighbours_at_the_top_Å": "O 1.99, O 2.02, O 2.12, Sc 2.42, Sc 2.59, Sc 2.61, Sc 2.80", "next_site_eV": 0.48, "neighbours_there_Å": "O 2.11, O 2.12, O 2.23, O 2.24, Sc 2.61", "guest_moves_Å": 3.3, "film's_largest_move_Å": 0.7, "lesser_sites_passed": 2}, {"top_eV": 1.77, "neighbours_at_the_top_Å": "O 2.08, O 2.13, O 2.31, O 2.47, Sc 2.60", "next_site_eV": 0.65, "neighbours_there_Å": "O 2.08, O 2.08, O 2.19, O 2.20, Sc 2.55, Sc 2.60", "guest_moves_Å": 1.4, "film's_largest_move_Å": 0.4}, {"top_eV": 2.23, "neighbours_at_the_top_Å": "O 2.07, O 2.08, O 2.16, Sc 2.42, O 2.48, Sc 2.50, O 2.59, Sc 2.61", "next_site_eV": 1.71, "neighbours_there_Å": "O 2.04, O 2.10, O 2.10, O 2.25, Sc 2.40, Sc 2.52, O 2.64, Sc 2.76", "guest_moves_Å": 1.8, "film's_largest_move_Å": 1.0, "lesser_sites_passed": 1}], "film's_bonds_changed_at_the_end": {"broken": {"Sc–O": 4}, "made": {"Sc–O": 6}}, "lasting_change_in_the_film_eV": 0.0}}}, "run_times": ["further relaxations at one charge, in r²SCAN at the searches' cutoff, in our DFT code (106 atoms): 66 s on one H100.", "a stretch of the search for hops, in r²SCAN at the searches' cutoff, in our DFT code, 4 runs (106 atoms): 371 to 1,119 s each on one H100.", "searches for saddles and their ends with a learned potential, and not DFT, 4 runs (106 atoms): 274 to 670 s each on one shared H100.", "saddles from proposed paths, in r²SCAN at the searches' cutoff, in our DFT code, 2 runs (106 atoms): 166 to 304 s each on one H100.", "bands that could complete a lower chain, in r²SCAN at the searches' cutoff, in our DFT code, 2 runs (106 atoms): 42 to 122 s each on one H100.", "single points in r²SCAN, with the search for lower states, in our DFT code, 6 runs (105 to 106 atoms): 194 to 1,798 s each on 8 vCPUs (AMD EPYC 9755).", "single points in r²SCAN, then r²SCAN+rVV10, then PBEsol, with the search for lower states, in our DFT code, 6 runs (106 atoms): 381 to 891 s each on 8 vCPUs (AMD EPYC 9755).", "single points in HSE06, then DD-PBE0, with the search for lower states, in our DFT code, 6 runs (106 atoms): 34 to 78 s each on one H100.", "relaxations of the film with the guest taken out, in r²SCAN at the searches' cutoff, in our DFT code, 2 runs (105 atoms): 221 to 272 s each on 4 vCPUs (AMD EPYC 9755).", "further relaxations at one charge, in r²SCAN, in our DFT code, with no result as it stopped with an error: 10 s on one H100.", "further relaxations at one charge, in r²SCAN at the searches' cutoff, in our DFT code (106 atoms): 936 s on 16 vCPUs (AMD EPYC 9755)."]}